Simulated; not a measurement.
{"formula": "ZnIn8Sn2", "space_group": "C2/m", "property": "electric field gradients and quadrupole couplings", "method": {"name": "r²SCAN", "program": "dft", "known_error": "In our tests on 74 crystals, 83 quadrupole couplings of various elements lay typically 10% from the measured ones, and within 25% four times in five, though small ones can be far off."}, "notes": ["The gradients are for atoms at rest. Vzz is the tensor's principal value of largest size. A coupling is the size of eQVzz/h, for the isotope's tabulated quadrupole moment Q (Stone, IAEA, INDC(NDS)-0833, 2021). A site's number counts its element's sites in the structure's order.", "Spin–orbit coupling is left out, which can move the gradients at and beside In and Sn. In our tests it moved some heavy elements' by next to nothing, and Bi's in Bi₂Se₃ by over half.", "The remaining notes are on the crystal's structure and ground state.", "r²SCAN puts grey tin, the reference for Sn, about 0.1 eV per atom too far below white tin, the metal (against the real difference in Mehl et al., arXiv:2010.07168). So a metal's formation energy can be about 0.1 eV too high for each Sn atom, as our fit to measured intermetallics also finds, with a wide scatter. That changes its energy above the hull only where elemental Sn is a competing phase."], "caution": "Some of these results are doubtful; see the notes after them.", "values": {"sites": {"Zn": {"Vzz_1e21_V_per_m2": 3.73, "asymmetry": 0.57, "isotope": "67Zn", "quadrupole_coupling_size_MHz": 11.0, "highest_NQR_line_MHz": 3.13}, "In1": {"Vzz_1e21_V_per_m2": -6.65, "asymmetry": 0.9, "Vzz_axis": "along its bonds to In and Zn", "isotope": "115In", "quadrupole_coupling_size_MHz": 124, "highest_NQR_line_MHz": 19.3}, "In2": {"Vzz_1e21_V_per_m2": -5.21, "asymmetry": 0.99, "isotope": "115In", "quadrupole_coupling_size_MHz": 97.3, "highest_NQR_line_MHz": 14.8}, "In3": {"Vzz_1e21_V_per_m2": 5.16, "asymmetry": 0.29, "Vzz_axis": "along b", "isotope": "115In", "quadrupole_coupling_size_MHz": 96.4, "highest_NQR_line_MHz": 16.0}, "In4": {"Vzz_1e21_V_per_m2": -4.47, "asymmetry": 0.93, "Vzz_axis": "at 48° to its shortest bond (to Sn)", "isotope": "115In", "quadrupole_coupling_size_MHz": 83.5, "highest_NQR_line_MHz": 12.9}, "Sn": {"Vzz_1e21_V_per_m2": 5.57, "asymmetry": 0.71}}}, "structure": {"cell": {"a": 15.879, "b": 5.376, "c": 6.88, "beta": 105.33}, "sites": [["Zn", "2a", 0, 0, 0], ["In", "4i", 0.0851, 0, 0.4161], ["In", "4i", 0.1609, 0, 0.8877], ["In", "4i", 0.2759, 0, 0.3437], ["In", "4i", 0.4622, 0, 0.2598], ["Sn", "4i", 0.3489, 0, 0.8097]], "relaxed_in": "r²SCAN", "starting_structure": "a calculated one from the Alexandria database"}, "ground_state": {"method": "r²SCAN", "program": "dft", "energy_above_hull_meV_per_atom": 74, "magnetic_order": "none"}, "notes_on_the_results": {"notes": ["By Löwdin's projections, In1's p orbital along the axis of Vzz holds 0.70 electrons, and the two across it 0.55 each on average; In2's p orbital along the axis of Vzz holds 0.69 electrons, and the two across it 0.55 each on average; In3's p orbital along the axis of Vzz holds 0.51 electrons, and the two across it 0.59 each on average. These counts move charge from anions to cations, so they compare only between sites with like neighbours, and to about 0.03 electron. In our tests an imbalance of under 0.2 electron followed the gradient poorly.", "At Zn and Sn, a coarser mesh of k-points may change the gradient by up to a quarter, or by 0.04 × 10²¹ V/m² where it is small.", "Where the asymmetry is near 1, Vzz's sign and axis say little.", "The remaining notes are on the crystal's structure and ground state.", "Started from a learned potential's guess instead, DFT relaxes the crystal into another form, with space group C2/m and 26.29 Å³ per atom, which is 31 meV per atom lower, and which the energy above the hull doesn't count."]}, "run_times": {"this_property": ["r²SCAN single point with electric field gradients, 2 runs (11 atoms): 10 s (315 k-points) and 26 s (768 k-points) on 16 vCPUs (AMD EPYC).", "r²SCAN single point (11 atoms, 360 k-points): 24 s on 16 vCPUs (AMD EPYC).", "Together these used 16 vCPU-minutes."]}}